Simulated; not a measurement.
{"formula": "Sc(SeH)Se", "space_group": "Pmn2_1", "property": "Bader charges", "method": {"name": "r²SCAN+rVV10, with Bader's analysis of the density", "program": "our DFT code", "known_error": "In our tests on over 100 crystals, our DFT code's and VASP's mean charges of an element differed by 0.01 e in the median, and by about 0.3 e at most, in perchlorates, where our DFT code's match a calculation with all the electrons."}, "notes": ["Sites are numbered by element in the order of the structure's list, and are given only where an element's atoms differ by 0.05 e or more.", "A Bader charge is not an oxidation state: in a salt it's usually smaller, and in an alloy it also counts how the atoms share the space.", "Our own script averages the atoms' charges, and gives any maximum of the density on a bond between two like atoms of a non-metal or metalloid to those atoms."], "caution": "The crystal's structure or ground state is in some doubt; see the notes after the results.", "values": {"mean_charges_e": {"Sc": 1.81, "H": -0.04, "Se": -0.88}, "charges_of_unlike_sites_e": {"Se1": -1.22, "Se2": -0.55}, "mean_basin_volumes_Å3": {"Sc": 10.7, "H": 7.2, "Se": 33.2}}, "structure": {"cell": {"a": 3.888, "b": 8.125, "c": 5.332}, "sites": [["Sc", "2a", 0, 0.1236, 0], ["H", "2a", 0, 0.5976, 0.2638], ["Se", "2a", 0, 0.1143, 0.5012], ["Se", "2a", 0, 0.6434, 0.5306]], "relaxed_in": "r²SCAN+rVV10", "starting_structure": "a calculated one from the Alexandria database"}, "ground_state": {"method": "r²SCAN+rVV10", "program": "our DFT code", "energy_above_hull_meV_per_atom": 17, "magnetic_order": "none"}, "notes_on_the_results": {"notes": ["The remaining notes are on the crystal's structure and ground state.", "At its size, the gap in r²SCAN+rVV10 is typically 20 to 40% too narrow, by our tests, and can be under half the real one."]}, "run_times": {"this_property": ["Our DFT code, r²SCAN+rVV10 single point with Bader charges (8 atoms, 210 k-points): 21 s on 4 vCPUs (AMD EPYC)."]}}